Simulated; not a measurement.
{"formula": "Na2UTeO7", "space_group": "Ama2", "property": "second-order optical susceptibility", "method": {"name": "r²SCAN perturbation theory to third order, for the electrons at low frequency with the ions held", "program": "The DFT code, with our own scripts for the figures over directions", "known_error": "In our tests on 17 crystals with gaps over 1.5 eV in r²SCAN, a main entry was typically 15% from the one measured with infrared light and at worst 3 times it, in NaNO₂, and small entries were far rougher."}, "notes": ["The response has local fields but no excitons, and keeps r²SCAN's own gap, which is about 2.2 eV on its k-mesh, though a mesh can miss the band edges.", "d is half of χ⁽²⁾, in Voigt's notation with x, y and z along a, b and c. Symmetry, and Kleinman's at low frequency, gives the entries that aren't listed, and all change sign in the inverted crystal.", "A powder's d is Kurtz and Perry's root mean square over orientations, which ignores phase matching. The largest d is a size, without its sign.", "The tests that give the known error had no compound of U.", "The values leave out spin–orbit coupling.", "The remaining notes are on the crystal's structure and ground state.", "Where empty 5f levels set the gap, that in r²SCAN can be far narrower than a hybrid functional's, and we haven't tested it against measurement.", "With spin–orbit coupling a gap in r²SCAN is usually too narrow, so it needn't be nearer the real one than the gap without."], "structure": {"cell": {"a": 7.534, "b": 10.406, "c": 7.531}, "sites": [["Na", "4a", 0, 0, 0], ["Na", "4b", 0.25, 0.2305, 0.2621], ["U", "4b", 0.25, 0.2373, 0.75], ["Te", "4a", 0, 0, 0.5188], ["O", "4b", 0.25, 0.0532, 0.5262], ["O", "4b", 0.25, 0.1474, 0.964], ["O", "4b", 0.25, 0.3279, 0.5401], ["O", "8c", 0.0175, 0.371, 0.1955], ["O", "8c", 0.0457, 0.3786, 0.8363]], "relaxed_in": "r²SCAN", "starting_structure": "a calculated one from the Materials Project"}, "values": {"powder_d_pm_per_V": 1.29, "largest_d_with_pump_and_harmonic_polarised_alike_pm_per_V": 2.11, "light_polarised_for_that_d": "at θ = 55° from z and φ = 0° from x", "d_pm_per_V": {"d31": 1.82, "d32": -1.12, "d33": 0.04}, "refractive_indices_for_light_polarised": {"along a": 1.958, "along b": 1.975, "along c": 1.861}, "miller_ratio_pm_per_V": 0.063}, "ground_state": {"method": "r²SCAN", "program": "dft", "energy_above_hull_meV_per_atom": 0, "magnetic_order": "none"}, "notes_on_the_results": {"notes": ["Miller's ratio is the powder's d over the cube of the mean linear susceptibility. The run bounds its own numerical error at 0.04 pm/V in an entry of d."]}, "run_times": {"this_property": ["r²SCAN DFPT Raman tensors and χ⁽²⁾ with their ground state (22 atoms, 48 k-points, 4×4×4 k-mesh for the field's response in a reduced basis): 16 min on 16 vCPUs (Intel Xeon)."]}}